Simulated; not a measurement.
{"formula": "HfSnS3", "space_group": "Pnma", "property": "point defect", "of": {"defect": "Sb on Sn's site"}, "method": {"name": "r²SCAN+rVV10 supercell at one k-point, searched from several starting structures in PBEsol, corrected for its size, and set against HSE06's band edges", "program": "VASP 6.6.1, with our DFT code for the band edges and the permittivity, and pydefect 0.10.1 for the correction"}, "notes": ["Charges from +1 to −1 were calculated, in a supercell of 60 atoms whose images lie 9.9 Å apart. There, at one mean-value k-point, away from Γ, VASP relaxed eleven defect structures with PBEsol, and then, with r²SCAN+rVV10, the best at each charge that the defect held. A relaxation stops, often at its first step in the second functional, once it is predicted to gain under 4 meV more in the first or 8 meV in the second, and that gain is counted. One that runs out of steps may have up to 50 meV left. The size correction (after Kumagai and Oba) uses a static permittivity of 15 to 28 by axis.", "The remaining notes are on the crystal's structure and ground state.", "The gap in r²SCAN+rVV10 is typically 20 to 30% too narrow, by our tests."], "caution": "Some of these results are doubtful; see the notes after them.", "values": {"host_band_gap_eV": 1.67, "stable_charges": [1, -1], "further_charges_may_be_stable": true, "transition_levels": [{"charges": "+1/-1", "above_valence_band_eV": 1.56, "below_conduction_band_eV": 0.11}], "formation_energy_with_fermi_level_at_valence_band_top_eV": {"+1": -0.67, "-1": 2.45}, "formation_energy_with_fermi_level_in_mid_gap_eV": 0.17, "growth_for_these_energies": {"favours_the_defect": "most", "chemical_potentials_from_elements_at_0_K_eV": {"Sb": 0.0, "Sn": -0.57}, "in_equilibrium_with": ["elemental Sb", "solid HfS₂ from the Materials Project", "solid Sb₂S₃ from the Materials Project"]}}, "structure": {"cell": {"a": 9.232, "b": 3.694, "c": 13.888}, "sites": [["Hf", "4c", 0.1604, 0.25, 0.0498], ["Sn", "4c", 0.0439, 0.25, 0.6712], ["S", "4c", 0.0142, 0.25, 0.8933], ["S", "4c", 0.1723, 0.25, 0.4942], ["S", "4c", 0.2691, 0.25, 0.2158]], "relaxed_in": "r²SCAN+rVV10", "starting_structure": "a measured one from the Crystallography Open Database"}, "ground_state": {"method": "r²SCAN+rVV10", "program": "our DFT code", "energy_above_hull_meV_per_atom": 0, "magnetic_order": "none"}, "notes_on_the_results": {"notes": ["Aligned by the mean electrostatic potential, HSE06's valence-band top lies 0.20 eV below r²SCAN+rVV10's, and its conduction-band bottom 0.21 eV above r²SCAN+rVV10's, whose gap is 1.26 eV with the supercell's settings. These values leave out spin–orbit coupling, which hardly changes the ground state's gap. Unless it is said below, a deep level stays put while those edges move, so its depth changes by that edge's shift.", "The level (+1/−1) takes more than one electron at once, but there the charge 0 lies 0.05 eV higher with its electron self-trapped (and its self-interaction taken out), so near that a negative U isn't shown.", "At a charge of +1, it has 4 S at 2.46 to 3.02 Å, where Sn had 4 S at 2.60 to 3.10 Å. At a charge of −1, it has 3 S at 2.55 to 3.12 Å, where Sn had 4 S at 2.60 to 3.10 Å (of which 1 S is now 3.38 Å away), and one S atom has moved 0.8 Å away from the defect's site.", "These further numbers aren't settled. The distortion that traps the electron costs 0.24 eV, so that its light would peak at 1.37 eV.", "With the Fermi level at the valence-band top, the formation energy is 0.94 eV at a charge of 0. By these runs that charge is never stable.", "With the Fermi level less than 0.67 eV above the valence-band top its energy is below zero, so it would form until it had pushed the Fermi level back.", "The level (+1/−1) lies so near the conduction-band bottom that the charge −1 may not be stable. Only the nearest neighbours are listed, so longer bonds may be left out."], "on_the_method": {"known_error": "Twenty donors' levels were 0.15 eV from measured ones on average, but the seven deeper than 0.1 eV were 0.4 off and the worst 1.4; formation energies were 0.5 eV off for Schottky and Frenkel pairs, nearly all in halides, and a like calculation of neutral oxygen vacancies was 0.8 eV off."}}, "run_times": {"this_property": ["Our DFT code, r²SCAN single point, 2 runs (20 atoms): 7 s (20 k-points) and 30 s (84 k-points) on 4 vCPUs (AMD EPYC).", "Our DFT code, r²SCAN single point with band energies, 2 runs (20 atoms, 20 k-points): 11 s (bands at 20 k-points) and 14 s (bands at 92 k-points) on 16 vCPUs (AMD EPYC).", "Our DFT code, HSE06 single point with band energies (20 atoms, 32 k-points, bands at 4 k-points): 3.8 min on 32 vCPUs (AMD EPYC).", "Our DFT code, r²SCAN single point with band energies (20 atoms, 48 k-points, bands at 4 k-points): 32 s on 4 vCPUs (AMD EPYC).", "Our DFT code, r²SCAN DFPT Γ-point phonons, permittivity and Born charges with their ground state (20 atoms, 60 k-points, further k-points of its own for the field's response): 3.5 min on 16 vCPUs (AMD EPYC).", "pydefect, finite-size charge corrections, 18 runs: 2 to 3 s each on 4 vCPUs (Intel Xeon), summing to 43 s.", "Its runs, timed or not, include those on the perfect crystal, and any on an element, but not those behind its hull of competing phases."]}}